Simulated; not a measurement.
{"material": "amorphous Hf₇₅Si₁₇Zr₈ oxide", "family": "amorphous high-κ oxides", "design": {"base": "Hf", "second": "Si", "second_percent": 17, "third": "Zr", "third_percent": 8, "fourth": null, "fourth_percent": 0, "nitrogen": 0}, "nominal_atomic_percent": {"Hf": 25.0, "O": 66.67, "Si": 5.67, "Zr": 2.67}, "method": "One cell of this glass, which learned potentials quenched from the melt and DFT then relaxed. One cell's values scatter about the glass's. Springs kept the hot anions from pairing. So fast a quench leaves more disorder than a real glass has, and the composition may really crystallise or unmix. VASP then calculated the cells in r²SCAN+rVV10 at one k-point, without spin. A cell counts as relaxed if no force is over 0.15 eV/Å. A learned potential proposes how the ions follow a strain or a field, and directions in which it slides are pinned. That can leave one cell's modulus a fifth too high. The moduli are Voigt's averages, an upper bound. Neighbours are counted within 1.32 times the cation's usual distance to its three nearest anions, and their means are over the cations. The mean bond length averages each kind of bond's median. The formation energy is from the elements' crystals and molecules, whose runs had their own cutoff and k-meshes, with no correction. The electrons' responses are plain r²SCAN's. The spectrum is of independent electrons on a finer mesh, with the empty bands raised by HSE06's shift. Tauc's line is fitted where α is 30,000 to 200,000 per cm, and no gap is given where it ends well below the cells' lowest transitions. The index is at 633 nm, from ε∞ in a finite field, with that spectrum's dispersion.", "check_against_measurements": {"summary": "Against measurements on dense films and bulk glasses of oxides and oxynitrides, this method's mean error, and its root-mean-square error in a change, were: density 1% low and 5% (45 cases); Young's modulus 18% low and 21% (29 cases); index 1% high and 3% (34 cases); dielectric constant κ 3% low and 37% (76 cases); Tauc gap 13% low and 23% (31 cases, and 1 with no value). Over amorphous materials of all sorts, they were 1% high and 2% for 50 bond lengths, and 1% high and 13% for 53 coordination numbers. No formation energy or thermal conductivity was compared.", "properties": {"density": {"bar": "met", "least_change_taken_as_resolved": "12%"}, "Young's modulus": {"bar": "missed, with an error in a change of 21% (23% among films), against a bar of 11% and 64% for predicting no change", "least_change_taken_as_resolved": "26%"}, "refractive index": {"bar": "missed, with an error in a change of 4.1% among films, against a bar of 3.5% and 19% for predicting no change", "least_change_taken_as_resolved": "7%"}, "dielectric constant κ": {"bar": "missed, with an error in a change of 37% (45% among films), against a bar of 15% and 90% for predicting no change", "least_change_taken_as_resolved": "57%"}, "Tauc gap": {"bar": "missed, with an error in a change of 23%, against a bar of 9% and 39% for predicting no change", "least_change_taken_as_resolved": "26%"}, "mean bond length": {"bar": "missed, with an error in a change of 2.7% among films, against a bar of 2% and 22% for predicting no change", "least_change_taken_as_resolved": "4%"}, "mean coordination number": {"bar": "missed, with an error in a change of 13% (15% among films), against a bar of 10% and 69% for predicting no change", "least_change_taken_as_resolved": "17%"}}}, "atoms_in_the_cell": {"Hf": 25, "O": 66, "Si": 5, "Zr": 3}, "density_g_per_cm3": 8.265, "youngs_modulus_gpa": 137.949, "mean_coordination": 6.061, "mean_bond_length_angstrom": 2.056, "formation_energy_ev_per_atom": -3.608, "static_dielectric_constant": 16.388, "refractive_index": 2.042, "tauc_gap_ev": 5.773, "bulk_modulus_gpa": 127.568, "shear_modulus_gpa": 52.262, "electronic_dielectric_constant": 4.058, "hse06_gap_between_levels_at_gamma_ev": 5.814, "failures": [], "structure_from_the_learned_potential": {"cubic_cell_side_angstrom": 10.636, "positions_angstrom": {"Hf": [[4.117, 2.537, 3.252], [9.337, 8.02, 5.043], [9.813, 3.834, 3.735], [6.626, 2.577, 6.181], [4.459, 7.964, 3.782], [10.533, 9.098, 2.108], [7.098, 2.427, 2.593], [5.988, 10.444, 0.958], [0.811, 8.954, 7.246], [6.584, 5.394, 4.206], [9.43, 1.173, 0.739], [4.79, 1.945, 8.808], [6.125, 7.105, 9.424], [10.073, 0.974, 6.483], [1.098, 1.053, 3.739], [3.912, 0.691, 6.006], [3.685, 9.16, 9.779], [3.454, 5.058, 9.164], [0.701, 4.544, 7.174], [1.446, 6.291, 4.313], [1.257, 3.953, 1.265], [1.4, 1.693, 9.012], [8.973, 8.793, 10.084], [4.142, 7.674, 6.83], [8.855, 5.652, 0.96]], "O": [[5.682, 6.567, 2.755], [4.293, 5.562, 7.215], [2.51, 5.458, 0.288], [3.994, 9.737, 1.329], [3.094, 6.7, 2.845], [2.22, 8.203, 0.056], [0.254, 7.768, 3.641], [5.323, 1.399, 2.114], [7.437, 6.672, 7.975], [4.265, 9.523, 5.301], [8.006, 10.08, 0.808], [0.982, 10.512, 5.517], [7.813, 7.136, 0.006], [2.372, 4.602, 5.803], [7.604, 0.633, 3.321], [1.635, 6.037, 8.333], [5.041, 0.315, 9.862], [0.072, 4.92, 5.161], [1.742, 9.834, 2.492], [2.041, 3.639, 8.594], [4.735, 4.38, 4.702], [0.68, 2.247, 0.245], [2.888, 7.402, 5.228], [0.811, 2.889, 2.945], [7.186, 1.862, 0.486], [10.566, 5.051, 0.04], [2.38, 0.233, 10.406], [5.738, 3.976, 2.528], [0.359, 7.358, 6.058], [0.362, 5.248, 2.604], [4.524, 3.053, 6.888], [8.063, 1.212, 6.499], [10.496, 8.086, 8.84], [8.22, 6.396, 5.442], [6.897, 4.602, 6.411], [5.471, 7.009, 5.204], [7.965, 9.743, 8.74], [6.705, 2.758, 8.56], [8.278, 5.364, 2.886], [5.663, 0.775, 7.111], [6.01, 9.264, 2.83], [7.846, 4.348, 10.452], [10.197, 2.044, 4.807], [10.401, 10.04, 0.228], [5.681, 8.644, 7.705], [9.4, 4.986, 7.507], [8.726, 8.832, 3.187], [4.046, 7.214, 8.937], [4.128, 3.31, 9.981], [0.263, 2.555, 7.394], [3.097, 1.117, 7.903], [2.84, 1.792, 4.715], [0.407, 0.138, 8.153], [2.709, 1.392, 2.201], [3.104, 3.986, 2.263], [9.003, 2.862, 1.985], [9.097, 2.065, 9.558], [7.328, 9.169, 5.116], [7.652, 3.358, 4.401], [5.191, 5.628, 10.449], [5.41, 1.747, 4.764], [10.104, 7.488, 0.864], [9.421, 9.467, 6.456], [2.77, 9.016, 7.747], [10.186, 0.417, 2.56], [5.597, 8.641, 10.53]], "Si": [[7.718, 2.858, 9.843], [7.375, 9.708, 3.578], [3.949, 4.396, 6.119], [2.667, 0.005, 1.372], [8.052, 5.634, 6.943]], "Zr": [[0.978, 6.82, 10.102], [7.127, 9.931, 7.028], [4.353, 5.46, 1.664]]}}, "structure_relaxed_by_dft": {"cubic_cell_side_angstrom": 10.602, "positions_angstrom": {"Hf": [[4.083, 2.546, 3.24], [9.317, 7.988, 5.006], [9.729, 3.815, 3.726], [6.59, 2.557, 6.148], [4.434, 7.977, 3.785], [10.555, 9.055, 2.091], [7.048, 2.441, 2.557], [5.98, 10.414, 0.961], [0.834, 8.933, 7.211], [6.544, 5.388, 4.195], [9.403, 1.148, 0.745], [4.79, 1.923, 8.794], [6.135, 7.05, 9.45], [10.034, 0.969, 6.476], [1.087, 1.084, 3.742], [3.863, 0.699, 5.996], [3.701, 9.127, 9.746], [3.456, 5.031, 9.147], [0.696, 4.543, 7.147], [1.486, 6.303, 4.359], [1.23, 3.929, 1.237], [1.388, 1.69, 8.988], [8.958, 8.748, 10.049], [4.155, 7.628, 6.845], [8.92, 5.607, 0.995]], "O": [[5.623, 6.565, 2.759], [4.307, 5.526, 7.213], [2.511, 5.451, 0.303], [3.997, 9.723, 1.339], [3.044, 6.701, 2.89], [2.219, 8.196, 0.075], [0.263, 7.709, 3.614], [5.288, 1.408, 2.088], [7.401, 6.689, 7.932], [4.277, 9.511, 5.274], [7.994, 10.041, 0.776], [1.03, 10.494, 5.52], [7.832, 7.087, 0.018], [2.37, 4.62, 5.798], [7.569, 0.625, 3.245], [1.675, 6.035, 8.274], [5.037, 0.283, 9.826], [0.088, 4.908, 5.104], [1.776, 9.812, 2.522], [2.023, 3.641, 8.586], [4.72, 4.362, 4.695], [0.674, 2.216, 0.262], [2.86, 7.431, 5.272], [0.805, 2.925, 2.961], [7.153, 1.857, 0.463], [10.567, 5.016, 10.523], [2.391, 0.249, 10.37], [5.676, 3.97, 2.517], [0.36, 7.316, 6.034], [0.11, 5.192, 2.421], [4.494, 3.021, 6.87], [8.025, 1.196, 6.478], [10.475, 8.06, 8.792], [8.192, 6.371, 5.41], [6.856, 4.583, 6.4], [5.439, 6.999, 5.211], [7.966, 9.696, 8.683], [6.684, 2.756, 8.522], [8.173, 5.328, 2.88], [5.622, 0.776, 7.085], [5.996, 9.214, 2.817], [7.862, 4.33, 10.423], [10.135, 2.019, 4.789], [10.391, 9.995, 0.226], [5.633, 8.653, 7.743], [9.363, 4.977, 7.466], [8.722, 8.802, 3.147], [4.045, 7.167, 8.94], [4.08, 3.26, 9.982], [0.275, 2.557, 7.355], [3.082, 1.125, 7.891], [2.813, 1.827, 4.71], [0.413, 0.131, 8.131], [2.677, 1.423, 2.187], [3.038, 4.021, 2.316], [8.968, 2.833, 1.974], [9.084, 2.028, 9.505], [7.327, 9.131, 5.087], [7.608, 3.332, 4.385], [5.188, 5.557, 10.425], [5.373, 1.735, 4.734], [10.107, 7.453, 0.851], [9.428, 9.442, 6.402], [2.783, 8.999, 7.741], [10.17, 0.404, 2.554], [5.591, 8.587, 10.536]], "Si": [[7.717, 2.85, 9.795], [7.368, 9.667, 3.547], [3.942, 4.373, 6.113], [2.667, 0.025, 1.372], [8.008, 5.626, 6.913]], "Zr": [[0.992, 6.799, 10.043], [7.085, 9.895, 7.001], [4.315, 5.445, 1.669]]}}, "run_times": ["melt and quench on the learned potential PET-MAD-S 1.6 (with VASP's single points, to correct its pressure), 6 runs (99 to 102 atoms): 6,581 to 7,286 s each on 4 vCPUs (AMD EPYC).", "r²SCAN+rVV10 relaxation in VASP, 6 runs (99 to 102 atoms): 382 to 2,303 s each on 16 vCPUs (AMD EPYC).", "r²SCAN response to a field in VASP, 4 runs (99 to 102 atoms): 1,429 to 2,939 s each on 16 vCPUs (AMD EPYC).", "r²SCAN+rVV10 force constants in VASP, 4 runs (99 to 102 atoms): 533 to 1,309 s each on 16 vCPUs (AMD EPYC, Intel Xeon).", "r²SCAN+rVV10 elastic constants in VASP, 6 runs (99 to 102 atoms): 954 to 2,277 s each on 16 vCPUs (AMD EPYC, Intel Xeon).", "HSE06 levels in VASP, 4 runs (99 to 102 atoms): 183 to 259 s each on 16 vCPUs (AMD EPYC, Intel Xeon).", "r²SCAN optical spectrum in VASP, 4 runs (99 to 102 atoms): 731 to 986 s each on 16 vCPUs (AMD EPYC, Intel Xeon)."]}